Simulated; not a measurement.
{"formula": "CaThH4", "space_group": "P4/mmm", "property": "orbital make-up of the electronic states", "method": {"name": "r²SCAN, with Löwdin's projections of the states", "program": "our DFT code", "known_error": "In our tests on 61 crystals, our DFT code and VASP agreed within 0.05 eV on a centre and 1 point on a share nine times in ten, but another choice of orbitals often changes a share by 10 to 60% of itself, and typically moves a centre by 0.1 eV, or by 0.3 for an early metal's d and 0.7 for a metal's p."}, "notes": ["Our DFT code projects the states on free atoms' orbitals, made orthogonal by Löwdin's method, and our own script averages over energy, so counts and shares are approximate.", "A shell's centre is the mean energy of the middle 80% of its filled states, over all its element's atoms, and its marks are the means around their 10% and 90% points. Its count includes its share of the bonds, so a formally empty shell has one too.", "Energies are from the Fermi level, and states are counted down to −12 eV, or −17 for Th 6d. A shell may have gaps between its marks, so its centre is a mean and needn't be a level. Weight in a distant band can pull a mark far out, and the centre too.", "Densities of states are of both spins, and are converged to about 5%, except beside narrow peaks and in dips. Those at the Fermi level are averaged over about 0.1 eV, so beside a steep edge they take in its tail.", "The rest of the states lies in shells that aren't named, such as most elements' outer s, or in no orbital, as between the atoms. Most metals' empty p shells aren't projected on, so their neighbours' counts and shares take in part of that weight.", "The empty d shell of Ca is projected on for the shares, and not for the counts.", "The d shells of Ca and Th are wide enough to take in part of the neighbours' states, so their weight in the filled states and at the Fermi level can be too high.", "The f shell of Th is empty in the free atom, so its count is mixed in from other states, and its weight in the filled states and at the Fermi level depends much on the projection.", "These states are calculated without spin–orbit coupling, which would split Th 5f and Th 6d."], "values": {"filled_shells": {"Th 6d": {"electrons_per_atom": 3.1, "centre_eV": -2.96, "lower_mark_eV": -5.7, "upper_mark_eV": -0.3}, "Th 5f": {"electrons_per_atom": 0.4, "centre_eV": -3.03, "lower_mark_eV": -4.8, "upper_mark_eV": -0.3}, "H 1s": {"electrons_per_atom": 1.2, "centre_eV": -4.72, "lower_mark_eV": -6.1, "upper_mark_eV": -3.7}}, "states_at_the_fermi_level_per_eV_per_atom": 0.24, "mean_states_per_eV_per_atom_in_ranges_from_the_fermi_level": {"−1.5 to 0 eV": 0.19, "−0.3 to 0 eV": 0.24, "0 to 0.3 eV": 0.26, "0 to 1.5 eV": 0.34}, "shares_at_the_fermi_level_percent": {"Th 6d": 58, "Ca 3d": 21, "Th 5f": 12, "H 1s": 2, "the rest": 7}, "states_at_the_fermi_level_per_eV_per_atom_of_its_element": {"Ca 3d": 0.3, "Th 6d": 0.85, "Th 5f": 0.18, "H 1s": 0.008}}, "structure": {"cell": {"a": 3.813, "c": 5.483}, "sites": [["Ca", "1a", 0, 0, 0], ["Th", "1d", 0.5, 0.5, 0.5], ["H", "4i", 0, 0.5, 0.2513]], "relaxed_in": "r²SCAN", "starting_structure": "a calculated one from the Alexandria database"}, "ground_state": {"method": "r²SCAN", "program": "our DFT code", "energy_above_hull_meV_per_atom": 0, "magnetic_order": "none"}, "notes_on_the_results": {"notes": ["Within 1.5 eV of the Fermi level the density of states, per eV and atom and averaged over about 0.1 eV, is highest (1.34) at the upper end of that range. Within 1.5 eV of the Fermi level it is lowest (0.093) at the lower end of that range."]}, "run_times": {"this_property": ["Our DFT code, r²SCAN single point with density of states, 2 runs (6 atoms, 567 k-points, 3,468-point k-mesh for the density of states): 9 to 19 s each on 4 vCPUs.", "Of these, the runs added for the analysis of the shells (methods run: r²SCAN) used 76 vCPU-seconds.", "Of these, the runs added for the analysis of the Fermi level (methods run: r²SCAN) used 36 vCPU-seconds.", "A calculation may also rest on runs that weren't added for it."]}}